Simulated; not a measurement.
{"formula": "NbFe9Al2", "space_group": "P4/mmm", "property": "plasma frequency and Fermi velocity", "method": {"name": "r²SCAN", "program": "The DFT code and BoltzTraP2 26.3.1", "known_error": "In our tests on 28 metals, its plasma frequencies missed the measured ones by 13% in the median and were mostly too high, most of all in the magnets Fe and FeSn, at 1.7 and 2.6 times the measured."}, "notes": ["BoltzTraP2 interpolated the bands from 355 irreducible k-points. The sums over the Fermi surface are at 300 K, without spin–orbit coupling. The plasma frequency is Drude's, unscreened. All electrons are taken to have one mean free path λ, which isn't calculated. Correlations that make electrons heavier are left out.", "These are the figures of the magnetic order that is given, and can change much with that order.", "The remaining notes are on the crystal's structure and ground state.", "r²SCAN puts the magnetic metals Cr, Fe and Co too low in energy beside many of their compounds, so one that has been made can seem unstable, most of all where that element is among its competing phases.", "r²SCAN can give a metal moments that are too large, or that the real one lacks, and can choose the wrong order."], "values": {"plasma_frequency_eV": 2.96, "rms_fermi_velocity_1e5_m_per_s": 3.29, "resistivity_times_mean_free_path_1e-16_ohm_m2": 21.0, "lowest_plasma_frequency_eV": 2.38, "highest_plasma_frequency_eV": 3.22, "resistivity_times_mean_free_path_along_best_axis_1e-16_ohm_m2": 17.8, "resistivity_times_mean_free_path_along_worst_axis_1e-16_ohm_m2": 32.8, "spin_polarisation_of_current_percent": 13}, "structure": {"cell": {"a": 3.596, "c": 11.474}, "sites": [["Nb", "1a", 0, 0, 0], ["Fe", "1c", 0.5, 0.5, 0], ["Fe", "2e", 0, 0.5, 0.5], ["Fe", "2h", 0.5, 0.5, 0.3407], ["Fe", "4i", 0, 0.5, 0.1786], ["Al", "2g", 0, 0, 0.339]], "relaxed_in": "r²SCAN", "starting_structure": "a guess, made by putting other elements into another crystal's structure, and relaxing or resizing it with learned potentials"}, "ground_state": {"method": "r²SCAN", "program": "dft", "energy_above_hull_meV_per_atom": 93, "magnetic_order": "ferrimagnetic"}, "notes_on_the_results": {"notes": ["The plasma frequency is 3.22 eV in the ab plane and 2.38 along c, with a root mean square of 2.96.", "The resistivity times λ is 17.8 × 10⁻¹⁶ Ω m² in the ab plane and 32.8 along c, with a harmonic mean of 21.0.", "The mean plasma frequency is 2.23 eV for the majority spin and 1.96 eV for the minority spin, which add in squares. In these sums the two spins have 0.15 and 0.24 states per eV and atom, with root-mean-square velocities of 3.99 and 2.77 × 10⁵ m/s. With one relaxation time, the current's spin polarisation is 13%, in favour of the majority spin."]}, "run_times": {"this_property": ["r²SCAN single point with band energies, 5 runs (12 atoms, 588 k-points, spin-polarised): from 21 s (bands at 60 k-points) to 71 s (bands at 320 k-points) on 16 vCPUs (Intel Xeon), summing to 3.0 min.", "BoltzTraP2, band interpolation and Boltzmann transport, 3 runs (12 atoms, 15 bands): from 7 s (60 irreducible k-points) to 12 s (355 irreducible k-points) on 4 vCPUs (Intel Xeon), summing to 26 s.", "Together these used 49 vCPU-minutes."]}}